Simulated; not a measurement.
{"formula": "Sr4Ru3O10", "space_group": "Cmce", "property": "vacancy", "of": {"defect": "Ru vacancy", "site": ["Ru", "8d", 0.1401, 0, 0], "charge": 0}, "method": {"name": "r²SCAN supercell, relaxed in a fixed cell", "program": "dft", "known_error": "In 25 pure metals the vacancy's energy was 0.3 eV from the measured one on average and up to 1.1 eV off; no alloy or metallic compound was checked, and of magnetic compounds only two oxides, whose O vacancies were 0.3 and 0.9 eV too high."}, "notes": ["It is in a ferromagnetic supercell of 136 atoms that repeats every 11.0 Å.", "In the compound the chemical potential of Ru is at most its element's, and wherever it is lower, the vacancy costs less by as much.", "An element's sites are numbered in the order in which the structure lists them.", "The remaining notes are on the crystal's structure and ground state.", "Without a U, r²SCAN can turn an insulating oxide or halide with moments into a metal.", "r²SCAN can give a metal moments that are too large, or that the real one lacks, and can choose the wrong order."], "caution": "The crystal's structure or ground state is in some doubt; see the notes after the results.", "structure": {"cell": {"a": 28.709, "b": 5.509, "c": 5.509}, "sites": [["Sr", "8d", 0.2961, 0, 0], ["Sr", "8d", 0.4303, 0, 0], ["Ru", "4a", 0, 0, 0], ["Ru", "8d", 0.1401, 0, 0], ["O", "8d", 0.0686, 0, 0], ["O", "8d", 0.2103, 0, 0], ["O", "8f", 0, 0.2031, 0.2969], ["O", "16g", 0.1389, 0.2145, 0.7146]], "relaxed_in": "r²SCAN", "starting_structure": "a measured one from the Crystallography Open Database"}, "values": {"formation_energy_with_its_atom_put_in_its_element_eV": 1.52, "the_same_with_no_atom_moved_eV": 4.64, "element_as": "hcp Ru (space group P6_3/mmc)", "change_of_net_moment_muB": 2.0}, "ground_state": {"method": "r²SCAN", "program": "dft", "energy_above_hull_meV_per_atom": 0, "magnetic_order": "ferromagnetic", "kind_of_order_is_decided_in_this_method": false}, "notes_on_the_results": {"notes": ["Of the sites that DFT relaxed, the cheapest is Ru2.", "Relaxing moves the nearest atoms: 6 O by 0.09 to 0.32 Å outwards.", "A learned potential (PET-OMat) gave DFT its first guesses, and found no other low minimum by pushing the atoms around this vacancy. From the undistorted crystal, DFT reached the same energy. Also relaxed: Ru1, 0.16 eV higher (its largest move is Sr's 0.21 Å). That comparison is only on the relaxation's coarser k-points.", "The remaining notes are on the crystal's structure and ground state.", "The magnetic order is undecided, since the lowest states are too close to rank with confidence.", "The ground state leaves out spin–orbit coupling, which is strong on Ru, and can change or remove the moments, and with them the order and any gap."]}, "run_times": {"this_property": ["Choice of a supercell: 1 s on 16 vCPUs (Intel Xeon).", "The learned potential PET-OMat, relaxations of a supercell with a vacancy (135 atoms, 2 defect positions): 4.6 min on 16 vCPUs (Intel Xeon).", "r²SCAN relaxation in a fixed cell, 4 runs (15 k-points, spin-polarised): from 4.8 min (135 atoms, 5 steps) to 13 min (135 atoms, 9 steps) on 16 vCPUs (AMD EPYC), summing to 35 min.", "r²SCAN single point, 4 runs (spin-polarised): from 39 s (34 atoms, 60 k-points) to 7.1 min (135 atoms, 15 k-points) on 16 vCPUs, summing to 12 min.", "r²SCAN single point (135 atoms, 100 k-points, spin-polarised): 13 min on 32 vCPUs (AMD EPYC).", "Together these used 21 vCPU-hours.", "Its runs, timed or not, include those on the perfect crystal, but not any shared ones behind its element's energy."]}}